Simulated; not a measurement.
{"formula": "Sb2S3", "space_group": "C2/m", "property": "Seebeck coefficient against doping and temperature", "of": {"carriers": "electrons"}, "method": {"name": "Boltzmann equation at a constant relaxation time, on r²SCAN's bands with spin–orbit coupling and without rVV10", "program": "The DFT code and BoltzTraP2 26.3.1", "known_error": "In our only tests with gaps over 1 eV in r²SCAN, on three oxides and TiCoSb, whose gaps reach 2.2 eV, it fell short of all 14 measured coefficients, typically by a third. Our checks add no k-points between the lines that a note describes, so a value can occasionally be off by several times what they show, above all where many bands cross near an edge, as in a supercell."}, "notes": ["Each mass is that of one parabolic band with as many electrons and the same conductivity or Seebeck coefficient.", "The values without an axis are for grains of all orientations side by side. In so low a symmetry the axes are the conductivity's principal ones, which are found anew at each doping and temperature.", "While one sign of carrier conducts, the coefficient depends on how the relaxation time changes with energy, and not on its length. The second set of values has scattering in proportion to the density of states, which in doped crystals missed measurements by more, nearly always falling short, and sometimes had the wrong sign.", "Doping only moves the Fermi level in the static crystal's bands, which is crude at 10²¹ per cm³. Phonon drag and polarons are left out, and whether the crystal can be so doped or so heated isn't calculated.", "The remaining notes are on the crystal's structure and ground state.", "The gap in r²SCAN+rVV10 is typically 20 to 30% too narrow, by our tests."], "caution": "The crystal's structure or ground state is in some doubt; see the notes after the results.", "structure": {"cell": {"a": 13.762, "b": 3.805, "c": 11.176, "beta": 80.95}, "sites": [["Sb", "4i", 0.1284, 0, 0.4894], ["Sb", "4i", 0.2847, 0, 0.8319], ["S", "4i", 0.1342, 0, 1.0729], ["S", "4i", 0.2925, 0, 0.3682], ["S", "4i", 0.4263, 0, 0.6556]], "relaxed_in": "r²SCAN+rVV10", "starting_structure": "a guess, made by putting other elements into a known structure and scaling its cell"}, "values": {"net_doping_per_cm3": [1e+18, 1e+19, 1e+20, 1e+21], "seebeck_coefficient_microvolt_per_K": {"300 K": [-383, -211, -101, -23], "600 K": [-527, -335, -167, -45], "900 K": [-592, -398, -213, -67]}, "seebeck_coefficient_with_scattering_by_density_of_states_microvolt_per_K": {"300 K": [-292, -111, -35, -3], "600 K": [-409, -218, -80, -11], "900 K": [-487, -293, -126, -20]}, "seebeck_coefficient_by_axis_microvolt_per_K": {"best conducting": {"300 K": [-375, -200, -119, -11], "600 K": [-561, -367, -185, -29], "900 K": [-611, -416, -223, -51]}, "second": {"300 K": [-416, -247, -90, -40], "600 K": [-512, -320, -156, -68], "900 K": [-586, -392, -212, -89]}, "third": {"300 K": [-358, -180, -72, null], "600 K": [-482, -290, -130, -56], "900 K": [-552, -359, -180, -76]}}, "conductivity_over_relaxation_time_1e18_per_ohm_m_s": {"300 K": [0.083, 0.8, 7.0, 39], "600 K": [0.07, 0.69, 6.3, 38], "900 K": [0.06, 0.59, 5.5, 36]}, "conductivity_over_relaxation_time_by_axis_1e18_per_ohm_m_s": {"best conducting": {"300 K": [0.091, 0.87, 10, 66], "600 K": [0.094, 0.95, 9.8, 63], "900 K": [0.091, 0.91, 8.9, 59]}, "second": {"300 K": [0.082, 0.85, 6.7, 39], "600 K": [0.07, 0.68, 5.7, 39], "900 K": [0.057, 0.56, 5.0, 38]}, "third": {"300 K": [0.074, 0.68, 4.0, null], "600 K": [0.047, 0.45, 3.2, 13], "900 K": [0.033, 0.32, 2.6, 13]}}, "undoped_seebeck_coefficient_microvolt_per_K": {"600 K": null, "900 K": null}, "undoped_seebeck_coefficient_with_scattering_by_density_of_states_microvolt_per_K": {"600 K": -928, "900 K": -622}, "undoped_seebeck_coefficient_by_axis_microvolt_per_K": {"best conducting": {"600 K": -629, "900 K": -449}, "second": {"600 K": null, "900 K": null}, "third": {"600 K": null, "900 K": null}}, "undoped_conductivity_over_relaxation_time_1e18_per_ohm_m_s": {"600 K": null, "900 K": null}, "undoped_conductivity_over_relaxation_time_by_axis_1e18_per_ohm_m_s": {"best conducting": {"600 K": 6.3e-05, "900 K": 0.0068}, "second": {"600 K": null, "900 K": null}, "third": {"600 K": null, "900 K": null}}, "undoped_carriers_of_each_sign_per_cm3": {"600 K": 510000000000000.0, "900 K": 5.8e+16}, "fermi_level_above_the_conduction_band_bottom_eV": {"300 K": [-0.04, 0.03, 0.14, 0.41], "600 K": [-0.16, -0.04, 0.11, 0.41], "900 K": [-0.31, -0.13, 0.06, 0.39]}, "conductivity_mass_in_electron_masses": {"300 K": [0.34, 0.35, 0.4, 0.73], "600 K": [0.4, 0.41, 0.45, 0.74], "900 K": [0.47, 0.48, 0.51, 0.77]}, "seebeck_mass_in_electron_masses": {"300 K": [0.42, 0.49, 0.78, 0.76], "600 K": [0.65, 0.67, 0.77, 0.76], "900 K": [0.73, 0.74, 0.77, 0.77]}, "highest_power_factor_over_relaxation_time_1e10_W_per_m_K2_s": {"300 K": 7.1, "600 K": 18, "900 K": 27}, "doping_at_that_power_factor_per_cm3": {"300 K": 1e+20, "600 K": 1e+20, "900 K": 2e+20}, "seebeck_coefficient_at_that_power_factor_microvolt_per_K": {"300 K": -99, "600 K": -144, "900 K": -160}, "with_a_coefficient_of_at_least_100_microvolt_per_K": {"highest_power_factor_over_relaxation_time_1e10_W_per_m_K2_s": {"300 K": 7.1}, "doping_at_that_power_factor_per_cm3": {"300 K": 1e+20}, "seebeck_coefficient_at_that_power_factor_microvolt_per_K": {"300 K": -101}}, "gap_of_these_bands_eV": 1.21}, "ground_state": {"method": "r²SCAN+rVV10", "program": "dft", "energy_above_hull_meV_per_atom": 50, "magnetic_order": "none"}, "notes_on_the_results": {"notes": ["The bands have a gap of 1.21 eV, against a gap of 1.25 eV without spin–orbit coupling.", "Within 0.3 eV of their bottom, the conduction bands have minima at the zone-boundary point k = (1, 0, 0) (one valley) and at the zone-boundary point k = (0, 0, 0.5) (one valley, 0.08 eV higher). Here k is in the reciprocal axes of the conventional cell. Valleys with a barrier of under 15 meV between them count as one. Where two bands cross, the interpolation can make the crossing look like a valley.", "The sums count the calculated bands' states within 1.2 eV of the band edges, with BoltzTraP2's limit on the Fermi function's argument (fd._FD_XMAX) set to 60. For the second set, our script finds the mean squared velocity at each energy in bins of 0.005 meV, on up to eight randomly shifted k-meshes.", "BoltzTraP2 interpolated the bands from 2,398 k-points that symmetry leaves distinct, and misses further points near the edges by about 1 meV. The crystal's lattice planes lie up to 11.0 Å apart, so each k-point near a band edge was put on a line of 16 across the zone, at right angles to those planes. As a check, the sums were repeated with lines of half as many, and with a Fourier series that is smoother from one line to the next, each time with other random shifts. That changes the given tables of Seebeck coefficients and conductivities by 5% or less, with a coefficient's size taken as at least 86 μV/K and at most 500. Any that it changes by over 5%, or doesn't give, is null, as is an axis's coefficient wherever its conductivity is. So is any mass or power factor that rests on one, or itself changes by over 10%, or whose best doping isn't settled.", "The undoped values hang on the gap, and the coefficient above all on the assumption that electrons and holes have the same relaxation time. At 600 and 900 K they hold only for a perfect crystal, since a real one's defects can outnumber so few carriers. At 300 K so few carriers cross the gap that they aren't given.", "The highest power factor is sought among the dopings of 10¹⁷ to 10²¹ per cm³ that give the coefficient the carriers' own sign, and leave the Fermi level within 0.5 eV of the gap. At 300 K its coefficient is under 100 μV/K in size, so the carriers' own conduction of heat would leave a poor thermoelectric.", "The remaining notes are on the crystal's structure and ground state.", "The crystal's relaxation moved far from the starting structure.", "Started from a learned potential's guess instead, DFT relaxes the crystal into another form, with space group C2/m and 26.08 Å³ per atom, which is 12 meV per atom lower.", "The crystal lies 50 meV per atom above another structure of this formula, one from the Materials Project in space group Pnma."]}, "run_times": {"this_property": ["r²SCAN single point, 2 runs (10 atoms): 7 s (36 k-points) and 14 s (144 k-points) on 4 vCPUs (AMD EPYC).", "r²SCAN single point with band energies (10 atoms, 36 k-points, bands at 98 k-points): 6 s on 16 vCPUs (AMD EPYC).", "r²SCAN single point with band energies, 2 runs (10 atoms, 36 k-points): 9 s (bands at 15 k-points) and 12 s (bands at 31 k-points) on 4 vCPUs (AMD EPYC).", "r²SCAN+SOC single point with band energies, 3 runs (10 atoms, 36 k-points): from 15 s (bands at 46 k-points) to 31 s (bands at 127 k-points) on 16 vCPUs (AMD EPYC), summing to 77 s.", "r²SCAN+SOC single point with band energies, 9 runs (10 atoms, 36 k-points): from 47 s to 3.3 min (both of those: bands at 237 k-points) on 16 vCPUs (Intel Xeon), summing to 16 min.", "BoltzTraP2, band interpolation and Boltzmann transport, 3 runs (10 atoms, 9 bands): from 19 s (1,210 irreducible k-points) to 46 s (2,398 irreducible k-points) on 4 vCPUs (AMD EPYC), summing to 1.7 min.", "BoltzTraP2, band interpolation and search for valleys (10 atoms, 9 bands, 276 irreducible k-points): 2 s on 4 vCPUs (Intel Xeon).", "Together these used 4.8 vCPU-hours."]}}